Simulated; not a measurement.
{"formula": "KAg(NO3)2", "space_group": "P2_1/c", "property": "elastic stiffness", "method": {"name": "r²SCAN, from the stresses under strains of about 1% with the atoms relaxed, at 0 K", "program": "dft", "known_error": "In our tests of r²SCAN on semiconductors and insulators without moments, the bulk modulus was typically 6% from the measured one (167 crystals), and the shear modulus 4%, mostly too high (57)."}, "notes": ["The constants are the independent ones, in Voigt's notation, with x along a and y in the plane of a and b.", "The first three moduli are a polycrystal's, as Hill's means of Reuss's and Voigt's bounds, and they give the sound speeds and the Debye temperature. The hydrostatic bulk modulus is a single crystal's, in the limit of zero pressure. The minimum conductivity is Cahill's estimate of what vibrations alone would carry in the same solid fully disordered, at high temperature, and isn't the crystal's.", "An elastically stable crystal can still have unstable vibrations.", "The remaining notes are on the crystal's structure and ground state.", "r²SCAN puts Cu's and Ag's filled d levels too high, so such a compound's gap is typically 0.8 to 1.5 eV too narrow, and can close."], "structure": {"cell": {"a": 8.128, "b": 4.94, "c": 13.762, "beta": 96.55}, "sites": [["K", "4e", 0.2388, 0.0482, 0.4362], ["Ag", "4e", 0.3002, 0.5829, 0.2203], ["N", "4e", 0.0569, 0.1385, 0.165], ["N", "4e", 0.4368, 0.0454, 0.1003], ["O", "4e", 0.0787, 0.5219, 0.3531], ["O", "4e", 0.0795, 0.1362, 0.6244], ["O", "4e", 0.1711, 0.0407, 0.2234], ["O", "4e", 0.3249, 0.534, 0.5379], ["O", "4e", 0.4749, 0.2096, 0.6075], ["O", "4e", 0.4871, 0.1244, 0.8414]], "relaxed_in": "r²SCAN", "starting_structure": "a measured one from the Crystallography Open Database"}, "values": {"bulk_modulus_GPa": 26.5, "shear_modulus_GPa": 10.7, "young_modulus_GPa": 28.2, "poisson_ratio": 0.32, "elastically_stable": true, "elastic_constants_GPa": {"C11": 43.5, "C12": 23.3, "C13": 22.6, "C22": 49.3, "C23": 17.7, "C33": 33.1, "C44": 10.8, "C55": 10.1, "C66": 13.5, "C15": 5.9, "C25": 3.9, "C35": 4.4, "C46": 0.1}, "density_g_per_cm3": 3.28, "hydrostatic_bulk_modulus_GPa": 24.9, "bulk_modulus_bounds_GPa": [24.9, 28.1], "shear_modulus_bounds_GPa": [10.3, 11.0], "universal_anisotropy_index": 0.48, "bulk_over_shear_modulus": 2.48, "young_moduli_along_x_y_z_GPa": [24.3, 35.3, 20.3], "linear_compressibilities_along_x_y_z_per_TPa": [9.29, 9.78, 21.1], "longitudinal_sound_speed_km_per_s": 3.52, "transverse_sound_speed_km_per_s": 1.8, "mean_sound_speed_km_per_s": 2.02, "debye_temperature_K": 251, "minimum_lattice_thermal_conductivity_W_per_m_K": 0.69}, "measured": ["Measured on KNO3AgNO3 (phase not stated): density 3.219 g/cm³ (monoclinic)."], "ground_state": {"method": "r²SCAN", "program": "dft", "energy_above_hull_meV_per_atom": 0, "magnetic_order": "none"}, "run_times": {"this_property": ["r²SCAN relaxation in a fixed cell for the elastic constants, 9 runs (40 atoms, 36 k-points): from 21 s (5 steps) to 52 s (7 steps) on 16 vCPUs (AMD EPYC), summing to 5.3 min."]}}